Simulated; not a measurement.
{"formula": "RhGeTe", "space_group": "Pbca", "property": "point defect", "of": {"defect": "Sb on Te's site"}, "method": {"name": "HSE06 supercell at one k-point, with the atoms held where r²SCAN left them after a search in PBEsol, and corrected for its size", "program": "VASP 6.6.1, with our DFT code for the band gap and the permittivities, and pydefect 0.10.1 for the correction", "known_error": "Only two deep acceptors' levels were checked, which were 0.06 and 0.13 eV deeper than measured."}, "notes": ["Charges from +1 to −1 were calculated, in a supercell of 96 atoms whose images lie 12.8 Å apart. There, at one mean-value k-point, away from Γ, VASP relaxed eight defect structures with PBEsol, and then, with r²SCAN, the best at each charge that the defect held. A relaxation stops, often at its first step in the second functional, once it is predicted to gain under 4 meV more in the first or 8 meV in the second, and that gain is counted. One that runs out of steps may have up to 50 meV left. The size correction (after Kumagai and Oba) uses a static permittivity of 26 to 29 by axis, from our DFT code's perturbation theory with r²SCAN. That functional gives this crystal a direct gap of only 0.49 eV, so the permittivity is a rough one, from a coarse k-mesh that avoids the points of high symmetry.", "VASP then ran HSE06 on three of the defect's structures and on the perfect cell, with the atoms held. Those are the states that were stable in r²SCAN or might become so, and the hybrid hasn't tested any other charge. The valence-band top is the perfect cell's highest level, moved by r²SCAN's step from its k-point to the true top, and the gap of 0.7 eV is HSE06's by our DFT code. These values leave out spin–orbit coupling, which hardly changes the ground state's gap.", "This method has missed carriers that trap themselves on low-spin Co in its oxides, so it may miss one on Rh here, and a level near a band edge may in truth be deeper.", "Only the nearest neighbours are listed, so longer bonds may be left out."], "caution": "Some of these results are doubtful; see the notes after them.", "values": {"host_band_gap_eV": 0.66, "stable_charges": [0, -1], "further_charges_may_be_stable": true, "transition_levels": [{"charges": "0/-1", "above_valence_band_eV": null, "below_conduction_band_eV": null}]}, "structure": {"cell": {"a": 6.39, "b": 6.423, "c": 11.611}, "sites": [["Rh", "8c", 0.0035, 0.1126, 0.1105], ["Ge", "8c", 0.1549, 0.7322, 0.5699], ["Te", "8c", 0.1161, 0.5022, 0.8261]], "relaxed_in": "r²SCAN", "starting_structure": "a calculated one from the Materials Project"}, "ground_state": {"method": "r²SCAN", "program": "our DFT code", "energy_above_hull_meV_per_atom": 0, "magnetic_order": "none"}, "notes_on_the_results": {"notes": ["A carrier is widely spread in the hybrid. In so small a cell its exchange with itself and the size correction then make its level too deep, so that isn't settled. In our tests such acceptors came out 0.15 to 0.35 eV deeper than measured.", "A charge of +1 isn't counted, since its last carriers are probably the band's own, which only so small a cell holds near the defect.", "As the Fermi level rises through the gap, the defect's charge seems to go from +1 to 0, then −1. (+1/0) isn't settled, and came out 0.04 eV above the valence-band top and 0.62 eV below the conduction-band bottom. (0/−1) isn't settled, and came out 0.17 eV above the valence-band top and 0.49 eV below the conduction-band bottom.", "Counting from the valence-band top, the study from r²SCAN's energies, in the same gap, has (0/−1) at 0.08 eV.", "At a charge of −1, it has 3 Rh at 2.69 to 2.72 Å and 2 Ge at 2.69 to 3.27 Å, where Te had 3 Rh at 2.70 Å and 2 Ge at 2.73 to 3.33 Å. At a charge of 0, with one unpaired electron, it has 3 Rh at 2.69 to 2.73 Å and 2 Ge at 2.69 to 3.27 Å, where Te had 3 Rh at 2.70 Å and 2 Ge at 2.73 to 3.33 Å. At a charge of +1, it has 3 Rh at 2.67 to 2.76 Å and 1 Ge at 2.70 Å, where Te had 3 Rh at 2.70 Å and 1 Ge at 2.73 Å.", "At a charge of +1 and 0 a carrier has a wide orbital, which in so small a cell gains up to 0.07 eV too much by exchange with itself, so it may be bound that much less.", "The remaining notes are on the crystal's structure and ground state.", "The ground state's band edges weren't searched for again with spin–orbit coupling, so its gap with that may be too wide.", "In r²SCAN, a gap as narrow as this crystal's is often half the real one, or less."]}, "run_times": {"this_property": ["Our DFT code, r²SCAN single point (24 atoms, 18 k-points): 15 s on 4 vCPUs (Intel Xeon 6975P-C).", "Our DFT code, HSE06 single point with band energies (24 atoms, 54 k-points, bands at 5 k-points): 7.0 min on 32 vCPUs (AMD EPYC).", "Our DFT code, HSE06 single point (24 atoms, 54 k-points): 3.8 min on 32 vCPUs (AMD EPYC).", "Our DFT code, r²SCAN single point with band energies (24 atoms, 75 k-points, bands at 4 k-points): 35 s on 4 vCPUs (Intel Xeon 6975P-C).", "Our DFT code, r²SCAN DFPT permittivity and Born charges with their ground state (24 atoms, 18 k-points): 9.4 min on 16 vCPUs (AMD EPYC).", "Our DFT code, r²SCAN DFPT Γ-point phonons with their ground state (24 atoms, 18 k-points): 90 min on 16 vCPUs (AMD EPYC).", "pydefect, finite-size charge corrections, 10 runs: 2 to 3 s each on 4 vCPUs, summing to 23 s.", "Its runs, timed or not, include those on the perfect crystal, and the semilocal search for the defect's structures."]}}